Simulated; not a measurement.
{"series": "dissociative adsorption, as the site changes (reaction: AsCl₃(g) → AsCl₂* + Cl*; crystal: Si; face: (001)-2×1; cover of the other sites: H)", "what_changes": "the site", "about": "These values are gathered from the members' own records, and the series may have further members that aren't given here. A pair of members is compared in the methods that have both. The methods disagree on it if two put it in opposite orders, each by more than any stated margin, and it's otherwise too close to tell if one is within that margin. Signs are counted likewise. A percentage is null where the mean size is within the margin. Agreement between methods doesn't show that they're right.", "quantities": [{"quantity": "the adsorption energy, in eV", "methods_and_checks": [{"for": ["at neighbouring atoms of two dimers in one row (bare Si and bare Si)"], "about": "Plane-wave PAW DFT on slabs in the DFT code, with no zero-point terms. A learned potential proposed the structures, r²SCAN+rVV10 converged them, and any other method is a single point on those. This sort of step missed our check against measurements. Against 3 measured activation energies of hydrides' and HCl's sticking on Si(001) and Ge(001), with zero-point terms added and the lowest of our mechanisms for each, r²SCAN+rVV10 was off by 0.33 eV on average (98% of their mean size), and too low in each. On the same structures the error was 0.26 eV (77%) in HSE06-D3(BJ), 0.21 eV (62%) in rev-vdW-DF2, 0.19 eV (57%) in RPBE. An apparent activation energy of sticking is only a rough measure of the saddle's energy from the gas. RPBE has no dispersion term, so can put a state that dispersion binds, as it does a large adsorbed molecule, far too high. The methods' agreement is therefore also counted without it."}, {"for": ["at the two atoms of one dimer (bare Si and bare Si)"], "about": "Plane-wave PAW DFT on slabs in the DFT code, with no zero-point terms. A learned potential proposed the structures, r²SCAN+rVV10 converged them, and any other method is a single point on those. This sort of step missed our check against measurements. Against 3 measured activation energies of hydrides' and HCl's sticking on Si(001) and Ge(001), with zero-point terms added and the lowest of our mechanisms for each, r²SCAN+rVV10 was off by 0.33 eV on average (98% of their mean size), and too low in each. On the same structures the error was 0.26 eV (77%) in HSE06-D3(BJ), 0.21 eV (62%) in rev-vdW-DF2, 0.19 eV (57%) in RPBE. An apparent activation energy of sticking is only a rough measure of the saddle's energy from the gas. RPBE has no dispersion term, so can put a state that dispersion binds, as it does a large adsorbed molecule, far too high. The methods' agreement is therefore also counted without it. A value “on a cluster” is a hybrid's on the slab, corrected to the named method on a cluster that is cut from it, and so isn't independent of that hybrid's."}], "members": [{"member": "at neighbouring atoms of two dimers in one row (bare Si and bare Si)", "r²SCAN+rVV10": -1.08, "HSE06-D3(BJ)": -1.25, "rev-vdW-DF2": -1.2, "RPBE": -0.12, "ωB97M-V": -1.18}, {"member": "at the two atoms of one dimer (bare Si and bare Si)", "r²SCAN+rVV10": -0.52, "HSE06-D3(BJ)": -0.66, "rev-vdW-DF2": -0.51, "RPBE": 0.09, "ωB97M-V on a cluster": -0.49}], "agreement": {"margin": 0.03, "all methods but RPBE and ωB97M-V on a cluster": {"on_each_member's_sign": {"agree": 2, "disagree": 0}, "on_each_pair's_order": {"agree": 1, "disagree": 0}}, "all methods": {"on_each_member's_sign": {"agree": 1, "disagree": 1}, "on_each_pair's_order": {"agree": 1, "disagree": 0}}, "HSE06-D3(BJ) against r²SCAN+rVV10": {"on_each_member's_sign": {"agree": 2, "disagree": 0}, "on_each_pair's_order": {"agree": 1, "disagree": 0}, "mean_difference": -0.155, "mean_absolute_difference_as_percent_of_the_mean_size": 19.4, "mean_absolute_difference_in_changes_between_members_as_percent_of_their_mean_size": 5.4}, "rev-vdW-DF2 against r²SCAN+rVV10": {"on_each_member's_sign": {"agree": 2, "disagree": 0}, "on_each_pair's_order": {"agree": 1, "disagree": 0}, "mean_difference": -0.055, "mean_absolute_difference_as_percent_of_the_mean_size": 8.1, "mean_absolute_difference_in_changes_between_members_as_percent_of_their_mean_size": 23.2}, "RPBE against r²SCAN+rVV10": {"on_each_member's_sign": {"agree": 1, "disagree": 1}, "on_each_pair's_order": {"agree": 1, "disagree": 0}, "mean_difference": 0.785, "mean_absolute_difference_as_percent_of_the_mean_size": 98.1, "mean_absolute_difference_in_changes_between_members_as_percent_of_their_mean_size": 62.5}}}, {"quantity": "the reaction energy, in eV", "methods_and_checks": [{"for": ["at neighbouring atoms of two dimers in one row (bare Si and bare Si)"], "about": "Plane-wave PAW DFT on slabs in the DFT code, with no zero-point terms. A learned potential proposed the structures, r²SCAN+rVV10 converged them, and any other method is a single point on those. This sort of step missed our check against measurements. Against 3 measured activation energies of hydrides' and HCl's sticking on Si(001) and Ge(001), with zero-point terms added and the lowest of our mechanisms for each, r²SCAN+rVV10 was off by 0.33 eV on average (98% of their mean size), and too low in each. On the same structures the error was 0.26 eV (77%) in HSE06-D3(BJ), 0.21 eV (62%) in rev-vdW-DF2, 0.19 eV (57%) in RPBE. An apparent activation energy of sticking is only a rough measure of the saddle's energy from the gas. RPBE has no dispersion term, so can put a state that dispersion binds, as it does a large adsorbed molecule, far too high. The methods' agreement is therefore also counted without it."}, {"for": ["at the two atoms of one dimer (bare Si and bare Si)"], "about": "Plane-wave PAW DFT on slabs in the DFT code, with no zero-point terms. A learned potential proposed the structures, r²SCAN+rVV10 converged them, and any other method is a single point on those. This sort of step missed our check against measurements. Against 3 measured activation energies of hydrides' and HCl's sticking on Si(001) and Ge(001), with zero-point terms added and the lowest of our mechanisms for each, r²SCAN+rVV10 was off by 0.33 eV on average (98% of their mean size), and too low in each. On the same structures the error was 0.26 eV (77%) in HSE06-D3(BJ), 0.21 eV (62%) in rev-vdW-DF2, 0.19 eV (57%) in RPBE. An apparent activation energy of sticking is only a rough measure of the saddle's energy from the gas. RPBE has no dispersion term, so can put a state that dispersion binds, as it does a large adsorbed molecule, far too high. The methods' agreement is therefore also counted without it. A value “on a cluster” is a hybrid's on the slab, corrected to the named method on a cluster that is cut from it, and so isn't independent of that hybrid's."}], "members": [{"member": "at neighbouring atoms of two dimers in one row (bare Si and bare Si)", "r²SCAN+rVV10": -3.36, "HSE06-D3(BJ)": -3.62, "rev-vdW-DF2": -3.29, "RPBE": -2.37, "ωB97M-V": -3.85}, {"member": "at the two atoms of one dimer (bare Si and bare Si)", "note": "In RPBE another of its products lies lower.", "r²SCAN+rVV10": -3.25, "HSE06-D3(BJ)": -3.48, "rev-vdW-DF2": -2.99, "RPBE": -2.03}], "agreement": {"margin": 0.03, "all methods but RPBE": {"on_each_member's_sign": {"agree": 2, "disagree": 0}, "on_each_pair's_order": {"agree": 1, "disagree": 0}}, "all methods": {"on_each_member's_sign": {"agree": 2, "disagree": 0}, "on_each_pair's_order": {"agree": 1, "disagree": 0}}, "HSE06-D3(BJ) against r²SCAN+rVV10": {"on_each_member's_sign": {"agree": 2, "disagree": 0}, "on_each_pair's_order": {"agree": 1, "disagree": 0}, "mean_difference": -0.245, "mean_absolute_difference_as_percent_of_the_mean_size": 7.4, "mean_absolute_difference_in_changes_between_members_as_percent_of_their_mean_size": 27.3}, "rev-vdW-DF2 against r²SCAN+rVV10": {"on_each_member's_sign": {"agree": 2, "disagree": 0}, "on_each_pair's_order": {"agree": 1, "disagree": 0}, "mean_difference": 0.165, "mean_absolute_difference_as_percent_of_the_mean_size": 5.0, "mean_absolute_difference_in_changes_between_members_as_percent_of_their_mean_size": 172.7}, "RPBE against r²SCAN+rVV10": {"on_each_member's_sign": {"agree": 2, "disagree": 0}, "on_each_pair's_order": {"agree": 1, "disagree": 0}, "mean_difference": 1.1, "mean_absolute_difference_as_percent_of_the_mean_size": 33.4, "mean_absolute_difference_in_changes_between_members_as_percent_of_their_mean_size": 209.1}}}]}